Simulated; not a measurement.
{"formula": "YZrNi10", "space_group": "Pmmm", "property": "magnetic ground state among collinear orders", "method": {"name": "r²SCAN", "program": "dft", "known_error": "On metals of V to Ni other than oxides and halides in our tests, it told rightly whether a magnet has a net moment or is an antiferromagnet in 82 of 96, made strong magnets' net moments 14% too large on average, and gave moments to 13 of 22 that have no magnetic order. Its competing phases and elements may have used any of our builds. Put on one zero, their energies agreed within 0.13 meV per atom in nine of ten, but about one magnetic run in fifty ended in another state."}, "notes": ["The moments are spins alone, and a site's is that within a sphere whose radius is about 0.4 of its atom's shortest bond.", "A label such as Ni1 counts that element's sites, in the structure's order.", "Moments that are too large can reverse the polarisation's sign, as they do in iron.", "In our tests r²SCAN made most magnetic metals' net moments too large, a few by over half. A weak moment can be several times too large, and even a large one may not be real."], "caution": "Some of these results are doubtful; see the notes after them.", "values": {"magnetic_order": "ferromagnetic", "kind_of_order_is_decided_in_this_method": true, "net_moment_μB_per_formula_unit": 3.42, "magnetisation_T": 0.26, "site_moments_μB": {"Y": -0.06, "Zr": -0.1, "Ni1": 0.49, "Ni2": 0.46, "Ni3": 0.33, "Ni4": 0.36, "Ni5": 0.47}, "spin_polarisation_at_fermi_level_percent": -46, "list_of_orders": [{"order": "parallel spins", "energy_meV_per_magnetic_atom": 0}, {"order": "no moments", "energy_meV_per_magnetic_atom": 23}]}, "structure": {"cell": {"a": 3.916, "b": 4.767, "c": 8.269}, "sites": [["Y", "1a", 0, 0, 0], ["Zr", "1g", 0, 0.5, 0.5], ["Ni", "1d", 0.5, 0, 0.5], ["Ni", "1f", 0.5, 0.5, 0], ["Ni", "2q", 0, 0, 0.3399], ["Ni", "2r", 0, 0.5, 0.175], ["Ni", "4v", 0.5, 0.2533, 0.2559]], "relaxed_in": "r²SCAN", "starting_structure": "a calculated one, made by putting other elements into a structure from the Materials Project or the Crystallography Open Database and relaxing it with the learned potential PET-OMat"}, "ground_state": {"method": "r²SCAN", "program": "dft", "energy_above_hull_meV_per_atom": 15}, "notes_on_the_results": {"notes": ["By their coarse meshes of k-points, the list's energies can be several meV off.", "The polarisation is averaged over about 0.1 eV, and is negative since it favours the minority spin.", "DFT often gives a metal weak moments that the real one lacks, so this one's may not be real.", "This is the lowest state found from 13 collinear starts. The list's distances and energies, per Ni, are from rougher runs with fewer k-points, on the structure relaxed from parallel spins. With the two compared states relaxed and with the full k-points, the best other state lies 23 meV per Ni higher."]}}